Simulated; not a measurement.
{"series": "Loss of Cl from TaClₙ(OiPr)₅₋ₙ as a radical, in the gas", "what_changes": "the number of Cl ligands, n", "about": "These values are gathered from the members' own records, and the series may have further members that aren't given here. A pair of members is compared in the methods that have both. The methods disagree on it if two put it in opposite orders, each by more than any stated margin, and it's otherwise too close to tell if one is within that margin. Signs are counted likewise. A percentage is null where the mean size is within the margin. Agreement between methods doesn't show that they're right.", "quantities": [{"quantity": "the reaction's enthalpy at 298 K, in kJ/mol", "methods_and_checks": ["Single points, in Gaussian bases, on PBE0-D3(BJ) structures, with shared vibrational and spin–orbit terms. CCSD(T) is in a triple-zeta basis, with MP2's correction to quadruple zeta. A member may never have been made. The check that follows covers only the members that are marked as within it. On 30 measured transition metals' bond enthalpies (nearly all to F, Cl or methyl, and none of them to Zr or Hf), ωB97M-V is off by a mean of 18 kJ/mol (4.8%), and passes the marks that were set beforehand."], "members": [{"member": "TaCl(OiPr)4", "note": "It's within the check.", "ωB97M-V": 457.9, "PBE0-D3(BJ)": 455.4, "r²SCAN-D4": 462.0, "ωB97M(2)": 465.4}, {"member": "TaCl2(OiPr)3", "note": "It's within the check.", "ωB97M-V": 435.6, "PBE0-D3(BJ)": 435.9, "r²SCAN-D4": 443.0, "ωB97M(2)": 443.4}, {"member": "TaCl3(OiPr)2", "note": "It's within the check.", "ωB97M-V": 402.3, "PBE0-D3(BJ)": 405.7, "r²SCAN-D4": 415.1, "ωB97M(2)": 411.1, "CCSD(T)": 407.3}, {"member": "TaCl4(OiPr)", "note": "It's within the check.", "ωB97M-V": 372.3, "PBE0-D3(BJ)": 379.2, "r²SCAN-D4": 389.0, "ωB97M(2)": 381.9, "CCSD(T)": 377.1}, {"member": "TaCl5", "note": "It's within the check.", "ωB97M-V": 341.2, "PBE0-D3(BJ)": 352.0, "r²SCAN-D4": 364.2, "ωB97M(2)": 351.8, "CCSD(T)": 346.9}], "agreement": {"margin": 4.0, "all methods": {"on_each_member's_sign": {"agree": 5, "disagree": 0}, "on_each_pair's_order": {"agree": 10, "disagree": 0}}, "PBE0-D3(BJ) against ωB97M-V": {"on_each_member's_sign": {"agree": 5, "disagree": 0}, "on_each_pair's_order": {"agree": 10, "disagree": 0}, "mean_difference": 3.78, "mean_absolute_difference_as_percent_of_the_mean_size": 1.2, "mean_absolute_difference_in_changes_between_members_as_percent_of_their_mean_size": 11.2}, "r²SCAN-D4 against ωB97M-V": {"on_each_member's_sign": {"agree": 5, "disagree": 0}, "on_each_pair's_order": {"agree": 10, "disagree": 0}, "mean_difference": 12.8, "mean_absolute_difference_as_percent_of_the_mean_size": 3.2, "mean_absolute_difference_in_changes_between_members_as_percent_of_their_mean_size": 15.9}, "ωB97M(2) against ωB97M-V": {"on_each_member's_sign": {"agree": 5, "disagree": 0}, "on_each_pair's_order": {"agree": 10, "disagree": 0}, "mean_difference": 8.86, "mean_absolute_difference_as_percent_of_the_mean_size": 2.2, "mean_absolute_difference_in_changes_between_members_as_percent_of_their_mean_size": 2.7}, "CCSD(T) against ωB97M-V": {"on_each_member's_sign": {"agree": 3, "disagree": 0}, "on_each_pair's_order": {"agree": 3, "disagree": 0}, "mean_difference": 5.17, "mean_absolute_difference_as_percent_of_the_mean_size": 1.4, "mean_absolute_difference_in_changes_between_members_as_percent_of_their_mean_size": 1.5}}}, {"quantity": "the length of the bond that breaks, in Å", "methods_and_checks": ["Relaxed in PBE0-D3(BJ), in the DFT code. On 33 measured gas-phase bond lengths, PBE0-D3(BJ) is off by a mean of 0.009 Å (0.5%), and passes the marks that were set beforehand."], "members": [{"member": "TaCl(OiPr)4", "PBE0-D3(BJ)": 2.446}, {"member": "TaCl2(OiPr)3", "PBE0-D3(BJ)": 2.426}, {"member": "TaCl3(OiPr)2", "PBE0-D3(BJ)": 2.386}, {"member": "TaCl4(OiPr)", "PBE0-D3(BJ)": 2.344}, {"member": "TaCl5", "PBE0-D3(BJ)": 2.313}]}]}